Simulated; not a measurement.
{"formula": "Sr3CdPtO6", "space_group": "R-3c", "property": "effective masses", "method": {"name": "r²SCAN without spin–orbit coupling or phonons, as the bare bands' conductivity masses, averaged over each edge's carriers at 300 K", "program": "The DFT code and BoltzTraP2 26.3.1", "known_error": "We have no test on the edges of a gap that may lie between d levels, whose masses depend strongly on the functional."}, "notes": ["A carrier's mass is the harmonic mean over directions.", "The distance to the next band is the least at one k-point, among the states within 0.1 eV of the edge.", "A density-of-states mass gives the effective density of states at 300 K, and can lie under the conductivity mass where a band isn't parabolic.", "Spin–orbit coupling on its heavy atoms can change the masses markedly.", "Coordinates of k are in the reciprocal axes of the conventional cell.", "The remaining notes are on the crystal's structure and ground state.", "In our tests on compounds of Rh, Ir, Pd, Pt or Au with oxygen or a halogen, the gap in r²SCAN was typically 30 to 50% narrower than HSE06's, which may itself be too wide."], "values": {"electron_mass_mₑ": 0.56, "electron_masses_by_direction_mₑ": {"in the ab plane": 0.6, "along c": 0.49}, "electron_density_of_states_mass_mₑ": 0.49, "effective_density_of_conduction_states_at_300_K_per_cm3": 8.6e+18, "conduction_bottom_at": "Γ", "distance_to_the_next_conduction_band_eV": 0.1, "hole_mass_mₑ": 2.1, "hole_masses_by_direction_mₑ": {"in the ab plane": 3.4, "along c": 1.2}, "hole_density_of_states_mass_mₑ": 4.6, "effective_density_of_valence_states_at_300_K_per_cm3": 2.5e+20, "valence_top_at": "zone-boundary point k = (0.5, 0.5, 0)", "distance_to_the_next_valence_band_eV": 0.13}, "structure": {"cell": {"a": 9.637, "c": 11.674}, "sites": [["Sr", "18e", 0.3636, 0, 0.25], ["Cd", "6a", 0, 0, 0.25], ["Pt", "6b", 0, 0, 0], ["O", "36f", 0.0222, 0.1787, 0.3942]], "relaxed_in": "r²SCAN", "starting_structure": "a measured one from the Crystallography Open Database"}, "ground_state": {"method": "r²SCAN", "program": "dft", "energy_above_hull_meV_per_atom": 0, "magnetic_order": "none"}, "run_times": {"this_property": ["r²SCAN single point with band energies, 2 runs (22 atoms, 32 k-points): 13 s (bands at 12 k-points) and 21 s (bands at 28 k-points) on 4 vCPUs (AMD EPYC).", "r²SCAN single point with band energies, 4 runs (22 atoms, 32 k-points): from 25 s (bands at 254 k-points) to 36 s (bands at 320 k-points) on 16 vCPUs (AMD EPYC), summing to 2.0 min.", "BoltzTraP2, band interpolation and Boltzmann transport (22 atoms, 9 bands, 434 irreducible k-points): 15 s on 4 vCPUs (AMD EPYC).", "Together these used 36 vCPU-minutes."]}}